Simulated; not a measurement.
{"formula": "MnPt6In", "space_group": "Fm-3m", "property": "Bader charges", "method": {"name": "r²SCAN, with Bader's analysis of the density", "program": "our DFT code", "known_error": "In our tests on over 100 crystals, our DFT code's and VASP's mean charges of an element differed by 0.01 e in the median, and by about 0.3 e at most, in perchlorates, where our DFT code's match a calculation with all the electrons."}, "notes": ["A Bader charge is not an oxidation state: in a salt it's usually smaller, and in an alloy it also counts how the atoms share the space.", "Our own script averages the atoms' charges, and gives any maximum of the density on a bond between two like atoms of a non-metal or metalloid to those atoms.", "Electrons between the atoms, as in an electride, count as an atom's unless the density has a maximum there.", "The values leave out spin–orbit coupling.", "The remaining notes are on the crystal's structure and ground state.", "r²SCAN can give a metal moments that are too large, or that the real one lacks, and can choose the wrong order."], "caution": "The crystal's structure or ground state is in some doubt; see the notes after the results.", "structure": {"cell": {"a": 7.937}, "sites": [["Mn", "4a", 0, 0, 0], ["Pt", "24d", 0, 0.25, 0.25], ["In", "4b", 0.5, 0.5, 0.5]], "relaxed_in": "r²SCAN", "starting_structure": "a calculated one, made by putting other elements into a structure from the Materials Project or the Crystallography Open Database and relaxing it with the learned potential PET-OMat"}, "values": {"mean_charges_e": {"Mn": 1.13, "Pt": -0.38, "In": 1.16}, "mean_basin_volumes_Å3": {"Mn": 10.0, "Pt": 17.1, "In": 12.3}}, "ground_state": {"method": "r²SCAN", "program": "our DFT code", "energy_above_hull_meV_per_atom": 22, "magnetic_order": "antiferromagnetic"}, "notes_on_the_results": {"notes": ["The remaining notes are on the crystal's structure and ground state.", "Another structure of this formula, one from Alexandria in space group P4/mmm, lies 17 meV per atom below the crystal."]}, "run_times": {"this_property": ["Our DFT code, r²SCAN single point with Bader charges (16 atoms, 392 k-points, spin-polarised): 50 s on 16 vCPUs (AMD EPYC)."]}}